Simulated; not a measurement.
{"series": "Core levels after a step on several surfaces: first AlMe₂Cl monomer binds at X–H and loses Me as CH₄; and in this step the grafted group loses Me as CH₄ to another X–H", "what_changes": "the surface", "about": "These values are gathered from the members' own records, and the series may have further members that aren't given here. A pair of members is compared in the methods that have both. The methods disagree on it if two put it in opposite orders, each by more than any stated margin, and it's otherwise too close to tell if one is within that margin. Signs are counted likewise. A percentage is null where the mean size is within the margin. Agreement between methods doesn't show that they're right.", "quantities": [{"quantity": "Al 2p3/2 binding energy from the clean face's vacuum level, in eV", "methods_and_checks": ["Plane-wave PAW DFT in VASP 6.6.1, as the difference of total energies with and without a core hole, corrected on a surface for the hole's periodic images. Each functional takes the same structure, which r²SCAN+rVV10 in our DFT code relaxed, mostly from a learned potential's proposal. Each element's binding energies are tied to one measured line, so the functionals' agreement on their size shows little, and it's their changes between members that test them. The runs have a frozen core, and on our test molecules r²SCAN's 2p shifts of Al, Si, P and S were on average 6 to 7% larger than all-electron PySCF's, by up to 0.6 eV, and some metals' were off by as large a share or more. A small shift whose initial- and final-state parts nearly cancel can be off by a larger one. A member with unlike atoms of an element gives the sort that its note names. Unless the quantity names an element, that atom can be of another element from one member to the next, as the one that binds comes first. Outside metals each face has its own zero, its vacuum level, so a change of binding energy between faces includes that of their potentials, and spectra wouldn't show it as it stands. Members can differ in their site and coverage, and their own records have the known errors."], "members": [{"member": "amorphous InGaZnO₄ with 6.9 OH per nm²", "note": "2p3/2 of Al in AlCl, bonded to Cl, and to 3 O of the surface; its sort is unchecked against measurements", "r²SCAN": 78.4, "HSE06": 78.34, "PBEsol": 78.24}, {"member": "amorphous SiO₂ with 4.1 OH per nm²", "note": "2p3/2 of Al in AlCl, bonded to Cl, and to 3 O of the surface; its sort is unchecked against measurements", "r²SCAN": 80.95, "HSE06": 80.94, "PBEsol": 80.71}, {"member": "amorphous Ta₂O₅ with 4.7 OH per nm²", "note": "2p3/2 of Al in AlCl, bonded to Cl, and to 3 O of the surface; its sort is unchecked against measurements", "r²SCAN": 79.26, "HSE06": 79.26, "PBEsol": 79.02}, {"member": "hydroxylated hexagonal La₂O₃(0001), with 10.0 OH per nm²", "note": "2p3/2 of Al in AlCl, bonded to Cl, and to 3 O of the surface; its own record has a doubt; its sort is unchecked against measurements. Its energy was slow to settle, as La₂O₃'s is without a hole too.", "r²SCAN": 76.7, "HSE06": 76.62, "PBEsol": 76.54}, {"member": "hydroxylated α-Al₂O₃(0001), with 15.3 bridging OH per nm²", "note": "2p3/2 of Al in AlCl, bonded to Cl, and to 3 O of the surface; its sort is unchecked against measurements", "r²SCAN": 78.04, "HSE06": 77.98, "PBEsol": 77.86}], "agreement": {"margin": 0.1, "all methods": {"on_each_member's_sign": {"agree": 5, "disagree": 0}, "on_each_pair's_order": {"agree": 10, "disagree": 0}}, "HSE06 against r²SCAN": {"on_each_member's_sign": {"agree": 5, "disagree": 0}, "on_each_pair's_order": {"agree": 10, "disagree": 0}, "mean_difference": -0.042, "mean_absolute_difference_as_percent_of_the_mean_size": 0.1, "mean_absolute_difference_in_changes_between_members_as_percent_of_their_mean_size": 2.2}, "PBEsol against r²SCAN": {"on_each_member's_sign": {"agree": 5, "disagree": 0}, "on_each_pair's_order": {"agree": 10, "disagree": 0}, "mean_difference": -0.196, "mean_absolute_difference_as_percent_of_the_mean_size": 0.2, "mean_absolute_difference_in_changes_between_members_as_percent_of_their_mean_size": 2.5}}}, {"quantity": "Cl 2p3/2 binding energy from the clean face's vacuum level, in eV", "methods_and_checks": ["Plane-wave PAW DFT in VASP 6.6.1, as the difference of total energies with and without a core hole, corrected on a surface for the hole's periodic images. Each functional takes the same structure, which r²SCAN+rVV10 in our DFT code relaxed, mostly from a learned potential's proposal. Each element's binding energies are tied to one measured line, so the functionals' agreement on their size shows little, and it's their changes between members that test them. The runs have a frozen core, and on our test molecules r²SCAN's 2p shifts of Al, Si, P and S were on average 6 to 7% larger than all-electron PySCF's, by up to 0.6 eV, and some metals' were off by as large a share or more. A small shift whose initial- and final-state parts nearly cancel can be off by a larger one. A member with unlike atoms of an element gives the sort that its note names. Unless the quantity names an element, that atom can be of another element from one member to the next, as the one that binds comes first. Outside metals each face has its own zero, its vacuum level, so a change of binding energy between faces includes that of their potentials, and spectra wouldn't show it as it stands. Members can differ in their site and coverage, and their own records have the known errors."], "members": [{"member": "amorphous InGaZnO₄ with 6.9 OH per nm²", "note": "2p3/2 of Cl in AlCl, bonded to Al; its sort is unchecked against measurements", "r²SCAN": 203.39, "HSE06": 203.36, "PBEsol": 203.44}, {"member": "amorphous SiO₂ with 4.1 OH per nm²", "note": "2p3/2 of Cl in AlCl, bonded to Al; its sort is unchecked against measurements", "r²SCAN": 204.92, "HSE06": 204.93, "PBEsol": 204.94}, {"member": "amorphous Ta₂O₅ with 4.7 OH per nm²", "note": "2p3/2 of Cl in AlCl, bonded to Al; its sort is unchecked against measurements", "r²SCAN": 204.22, "HSE06": 204.24, "PBEsol": 204.19}, {"member": "hydroxylated hexagonal La₂O₃(0001), with 10.0 OH per nm²", "note": "2p3/2 of Cl in AlCl, bonded to Al; its own record has a doubt; its sort is unchecked against measurements. Its energy was slow to settle, as La₂O₃'s is without a hole too.", "r²SCAN": 202.57, "HSE06": 202.56, "PBEsol": 202.58}, {"member": "hydroxylated α-Al₂O₃(0001), with 15.3 bridging OH per nm²", "note": "2p3/2 of Cl in AlCl, bonded to Al; its sort is unchecked against measurements", "r²SCAN": 203.22, "HSE06": 203.2, "PBEsol": 203.23}], "agreement": {"margin": 0.1, "all methods": {"on_each_member's_sign": {"agree": 5, "disagree": 0}, "on_each_pair's_order": {"agree": 10, "disagree": 0}}, "HSE06 against r²SCAN": {"on_each_member's_sign": {"agree": 5, "disagree": 0}, "on_each_pair's_order": {"agree": 10, "disagree": 0}, "mean_difference": -0.006, "mean_absolute_difference_as_percent_of_the_mean_size": 0.0, "mean_absolute_difference_in_changes_between_members_as_percent_of_their_mean_size": 2.3}, "PBEsol against r²SCAN": {"on_each_member's_sign": {"agree": 5, "disagree": 0}, "on_each_pair's_order": {"agree": 10, "disagree": 0}, "mean_difference": 0.012, "mean_absolute_difference_as_percent_of_the_mean_size": 0.0, "mean_absolute_difference_in_changes_between_members_as_percent_of_their_mean_size": 3.0}}}, {"quantity": "shift from the substrate's own line, of a surface atom that the species has changed, in eV", "methods_and_checks": ["Plane-wave PAW DFT in VASP 6.6.1, as the difference of total energies with and without a core hole, corrected on a surface for the hole's periodic images. Each functional takes the same structure, which r²SCAN+rVV10 in our DFT code relaxed, mostly from a learned potential's proposal. Each element's binding energies are tied to one measured line, so the functionals' agreement on their size shows little, and it's their changes between members that test them. The runs have a frozen core, and on our test molecules r²SCAN's 2p shifts of Al, Si, P and S were on average 6 to 7% larger than all-electron PySCF's, by up to 0.6 eV, and some metals' were off by as large a share or more. A small shift whose initial- and final-state parts nearly cancel can be off by a larger one. A member with unlike atoms of an element gives the sort that its note names. Unless the quantity names an element, that atom can be of another element from one member to the next, as the one that binds comes first. Outside metals each face has its own zero, its vacuum level, so a change of binding energy between faces includes that of their potentials, and spectra wouldn't show it as it stands. Members can differ in their site and coverage, and their own records have the known errors."], "members": [{"member": "amorphous InGaZnO₄ with 6.9 OH per nm²", "note": "1s of surface O bonded to H and In, and to Al of the species; its sort is unchecked against measurements", "r²SCAN": 2.16, "HSE06": 2.13, "PBEsol": 2.08}, {"member": "amorphous SiO₂ with 4.1 OH per nm²", "note": "1s of surface O bonded to Si, and to Al of the species; its sort is unchecked against measurements", "r²SCAN": -1.09, "HSE06": -1.08, "PBEsol": -1.03}, {"member": "amorphous Ta₂O₅ with 4.7 OH per nm²", "note": "1s of surface O bonded to Ta, and to Al of the species; its sort is unchecked against measurements", "r²SCAN": -0.22, "HSE06": -0.27, "PBEsol": -0.24}, {"member": "hydroxylated hexagonal La₂O₃(0001), with 10.0 OH per nm²", "note": "1s of surface O bonded to 2 La, and to Al of the species; its own record has a doubt; its sort is unchecked against measurements. Its energy was slow to settle, as La₂O₃'s is without a hole too.", "r²SCAN": 0.42, "HSE06": 0.43, "PBEsol": 0.35}, {"member": "hydroxylated α-Al₂O₃(0001), with 15.3 bridging OH per nm²", "note": "1s of surface O bonded to 2 Al, and to Al of the species; its sort is unchecked against measurements", "r²SCAN": -0.01, "HSE06": -0.01, "PBEsol": -0.02}], "agreement": {"margin": 0.1, "all methods": {"on_each_member's_sign": {"agree": 4, "disagree": 0, "too_close_to_tell": 1}, "on_each_pair's_order": {"agree": 10, "disagree": 0}}, "HSE06 against r²SCAN": {"on_each_member's_sign": {"agree": 4, "disagree": 0, "too_close_to_tell": 1}, "on_each_pair's_order": {"agree": 10, "disagree": 0}, "mean_difference": -0.012, "mean_absolute_difference_as_percent_of_the_mean_size": 2.6, "mean_absolute_difference_in_changes_between_members_as_percent_of_their_mean_size": 2.2}, "PBEsol against r²SCAN": {"on_each_member's_sign": {"agree": 4, "disagree": 0, "too_close_to_tell": 1}, "on_each_pair's_order": {"agree": 10, "disagree": 0}, "mean_difference": -0.024, "mean_absolute_difference_as_percent_of_the_mean_size": 6.2, "mean_absolute_difference_in_changes_between_members_as_percent_of_their_mean_size": 4.8}}}]}